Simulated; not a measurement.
{"formula": "C14H11Br2Cu2N5", "space_group": "P-1", "property": "effective masses", "method": {"name": "r²SCAN+rVV10 without spin–orbit coupling or phonons, as the bare bands' conductivity masses, averaged over each edge's carriers at 300 K", "program": "The DFT code and BoltzTraP2 26.3.1"}, "notes": ["A carrier's mass is the harmonic mean over directions.", "The distance to the next band is the least at one k-point, among the states within 0.1 eV of the edge.", "A density-of-states mass gives the effective density of states at 300 K, and can lie under the conductivity mass where a band isn't parabolic.", "Values are capped at 50 mₑ. A heavier mass is only rough, and the interpolation's noise can make it far too light.", "Coordinates of k are in the reciprocal axes of the conventional cell.", "The remaining notes are on the crystal's structure and ground state.", "r²SCAN binds monovalent Cu in halides too weakly against divalent Cu and the metal, by 0.3 to 0.5 eV for each Cu atom in our tests against measurement. So it makes the real CuCl, CuBr and CuI unstable, and halides with less Cu too stable.", "r²SCAN+rVV10 puts Cu's and Ag's filled d levels too high, so such a compound's gap is typically 0.6 to 1.1 eV too narrow, and can close."], "caution": "Some of these results are doubtful; see the notes after them.", "values": {"electron_mass_mₑ": 5.5, "electron_masses_by_direction_mₑ": {"at 11° from b": 3.0, "at 11° from the normal to the bc plane": 5.1, "at 2° from the normal to the ab plane": "over 50"}, "electron_density_of_states_mass_mₑ": 5.3, "effective_density_of_conduction_states_at_300_K_per_cm3": 3.1e+20, "conduction_bottom_at": "zone-boundary point k = (0, 0.5, 0.5)", "distance_to_the_next_conduction_band_eV": 0.06, "hole_mass_mₑ": 42, "hole_masses_by_direction_mₑ": {"at 14° from b": 25, "at 11° from [10−1]": 35, "at 24° from the normal to the bc plane": "over 50"}, "hole_density_of_states_mass_mₑ": 16, "effective_density_of_valence_states_at_300_K_per_cm3": 1.7e+21, "valence_top_at": "zone-boundary point k = (0, 0.5, 0.5)", "distance_to_the_next_valence_band_eV": 0.0}, "structure": {"cell": {"a": 7.19, "b": 9.895, "c": 11.354, "alpha": 71.45, "beta": 84.33, "gamma": 72.17}, "sites": [["Cu", "2i", 0.0189, 0.2366, 0.197], ["Cu", "2i", 0.2196, 0.3918, 0.0361], ["C", "2i", 0.0995, 0.6218, 0.5953], ["C", "2i", 0.0886, 0.0386, 0.7976], ["C", "2i", 0.1592, 0.1599, 0.7439], ["C", "2i", 0.1827, 0.9508, 0.6289], ["C", "2i", 0.1893, 0.8324, 0.5749], ["C", "2i", 0.2418, 0.177, 0.626], ["C", "2i", 0.2568, 0.0701, 0.5684], ["C", "2i", 0.2686, 0.7087, 0.4201], ["C", "2i", 0.2698, 0.8287, 0.459], ["C", "2i", 0.3678, 0.6865, 0.305], ["C", "2i", 0.4024, 0.805, 0.2078], ["C", "2i", 0.4367, 0.5444, 0.2907], ["C", "2i", 0.4561, 0.4748, 0.8139], ["C", "2i", 0.5088, 0.7761, 0.1059], ["N", "2i", 0.0028, 0.5251, 0.66], ["N", "2i", 0.0949, 0.9381, 0.7408], ["N", "2i", 0.1102, 0.7263, 0.6455], ["N", "2i", 0.1816, 0.6065, 0.4872], ["N", "2i", 0.415, 0.3619, 0.9042], ["H", "2i", 0.0472, 0.5294, 0.3868], ["H", "2i", 0.0745, 0.4535, 0.2651], ["H", "2i", 0.0199, 0.0223, 0.8885], ["H", "2i", 0.1442, 0.2408, 0.7923], ["H", "2i", 0.2935, 0.2731, 0.5797], ["H", "2i", 0.3214, 0.0813, 0.4767], ["H", "2i", 0.3338, 0.9137, 0.4022], ["H", "2i", 0.3494, 0.919, 0.2107], ["H", "2i", 0.4116, 0.4486, 0.362], ["H", "2i", 0.3982, 0.5842, 0.8264], ["H", "2i", 0.461, 0.1349, 0.9711], ["Br", "2i", 0.0894, 0.6576, 0.0188], ["Br", "2i", 0.3653, 0.1977, 0.2235]], "relaxed_in": "r²SCAN+rVV10", "starting_structure": "a measured one from the Crystallography Open Database"}, "ground_state": {"method": "r²SCAN+rVV10", "program": "dft", "energy_above_hull_meV_per_atom": 202, "magnetic_order": "none"}, "notes_on_the_results": {"notes": ["Electrons, whose edge lies at the zone-boundary point k = (0, 0.5, 0.5): 2.99 mₑ at 11° from b, 5.06 at 11° from the normal to the bc plane and 110 at 2° from the normal to the ab plane, with a harmonic mean of 5.54. Their density-of-states mass, with all bands and valleys, is 5.31 mₑ. At the edge's own wavevector, the next band lies 0.27 eV higher. Among the states within 0.1 eV of the edge, that vertical distance falls to about 0.06 eV.", "Holes, whose edge lies at the zone-boundary point k = (0, 0.5, 0.5): 24.7 mₑ at 14° from b, 35.0 at 11° from [10−1] and 320 at 24° from the normal to the bc plane, with a harmonic mean of 41.5. Their density-of-states mass, with all bands and valleys, is 16.5 mₑ. At the edge's own wavevector, the next band lies 0.04 eV lower. Among the states within 0.1 eV of the edge, that vertical distance falls to zero.", "The gap of these bands, 0.50 eV, is well under HSE06's with spin–orbit coupling, 1.55, so their edges may be other states than the real ones, or have other shapes.", "The remaining notes are on the crystal's structure and ground state.", "Its volume ends 5% smaller than in the measured structure from which it began. The calculation leaves out thermal and zero-point expansion."], "on_the_method": {"known_error": "We have no test on bands as narrow as its electrons' and holes', whose masses depend strongly on the functional, and whose real carriers often hop as small polarons."}}, "run_times": {"this_property": ["r²SCAN+rVV10 single point with band energies, 4 runs (68 atoms, 40 k-points): from 40 s (bands at 42 k-points) to 3.4 min (bands at 320 k-points) on 16 vCPUs (AMD EPYC), summing to 7.2 min.", "BoltzTraP2, band interpolation and Boltzmann transport (68 atoms, 7 bands, 284 irreducible k-points): 3 s on 4 vCPUs (AMD EPYC).", "Together these used 1.9 vCPU-hours."]}}